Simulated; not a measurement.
{"capacitor": "A film of wurtzite AlN (0001), 8 cation planes thick, at the polar bulk's lattice, between NiSi₂(110) electrodes", "model": "It's a periodic stack at 0 K, which starts as one domain with abrupt, coherent interfaces, though the search may move their outermost anions. One slab of the electrode joins the film's top to the next image's bottom, which shorts the capacitor. The cell's area is 83.3 Å², each plane has 10 of the film's cations, and the electrodes are strained onto it. Unless a change is named, the film starts stoichiometric, in whole bilayers. Polarisation is counted from the flat, layered form's, so it points to the metal-polar face.", "method": "Plane-wave PAW DFT in VASP 6.6.1 at 520 eV, with 2 irreducible k-points, Gaussian smearing of 0.15 eV and no spin. For each face the learned potential PET-MAD proposed structures, from a basin-hopping search of the registry and the outermost atoms' places, at one orientation of the electrode. Where it found several low ones, they were ranked by three DFT steps each, in a film of 6 cation planes whose middle was held as in the bulk. The whole stack's atoms and its third cell vector were then relaxed in r²SCAN+rVV10, with PET-MAD proposing the steps. Every other method is a single point on that structure. A barrier is the distance from the Fermi level to the film's band edge, extrapolated to its outermost cations along the straight line of the electrostatic potential at its middle's atoms, whose slope is the field. In a polar (001) fluorite that line is fitted with a tail from each face, which falls to 31% a plane, so its field is the one that the middle would have without the faces' distortions. r²SCAN+rVV10's edges are those of a crystal that repeats the film's middle, on a Γ-centred mesh and without spin–orbit coupling. Each other method's edges are those, moved by its difference from r²SCAN+rVV10 in the bulk. r²SCAN+rVV10, PBEsol, LDA and RPBE, whose gaps are too small, are each self-consistent in the whole stack. The values with HSE06's edges keep r²SCAN+rVV10's potential and Fermi level in the stack. The polarisation is the Berry phase of the crystal that repeats the middle, and the displacement field adds the electrons' response to the film's field, by PBEsol's optical permittivity. A layer's offset is null where it lacks a fifth or more of the bulk's anions. A contact is a pair within 1.2 times the sum of its covalent radii, and isn't a bond where anions lie between two metals.", "known_errors": "These ideal interfaces miss our marks against measured ones, which are rough, oxidised and full of defects. Our 52 barriers with HSE06's edges are a mean of 0.6 eV (28%) off, counting three that we couldn't calculate as wholly wrong, and their changes between electrodes 0.47 eV (94%), with 71% of signs right. In GaN the Fermi level always came out too near the valence band, by up to 1.2 eV. In our own tests, HSE06 in the whole stack differed from its edges alone by a mean of 0.15 eV, and by up to 0.7 (25%). An electrode twice as thick moved two stacks' barriers by up to 0.07 eV (3%), and Quantum ESPRESSO matched VASP's PBEsol barriers to a mean of 0.01 eV (under 1%). The barriers' changes on switching also miss our mark. Eight are a mean of 0.7 eV (130%) from measured ones, which is worse than guessing no change. SrRuO₃'s screening length on BaTiO₃ is 2.1 and 3.4 times two measured ones. An electrode twice as thick moved two stacks' changes by 0.05 eV (14 and 10%). Faces of nearly the same energy can have very different barriers, and the search can miss a lower one. Between HfO₂, Hf₀.₅Zr₀.₅O₂ and ZrO₂ on one electrode, beyond the usual shift between those films, 30% of the barriers differed by over 0.25 eV (14% of their mean), and the worst by 2.5 eV, which can reverse the change on switching. So such a difference may come from the face that was found, and not from the film or electrode.", "numerical_checks": "The relaxation took 17 DFT points, and left a largest force of 0.021 eV/Å. A single point with spin ended with no moment over 0.05 µB. A finer k-mesh moves PBEsol's barriers by up to 0.017 eV (0.4% of its gap), and the voltage across the film from 0.592 to 0.608 V (by 3%).", "the_film's_bulk": {"lattice": "stress-free", "atoms_in_its_cell": 4, "that_cell's_r²SCAN+rVV10_edges_A": [3.101, 3.101, 4.968], "angles_deg": [90.0, 90.0, 120.0], "gaps_eV": {"r²SCAN+rVV10": 4.93, "PBEsol": 4.22, "LDA": 4.32, "RPBE": 4.34, "TASK": 6.01, "HSE06": 5.67}, "the_polar_phase's_r²SCAN+rVV10_polarisation_across_the_film_uC_per_cm2": 135.2, "its_PBEsol_optical_permittivity": 4.7}, "the_electrodes": {"crystal": "fluorite-type NiSi₂", "face": "NiSi₂(110)", "r²SCAN+rVV10_bulk_a_b_c_A": [5.373, 5.373, 5.373], "principal_strains_to_fit_the_film_percent": [2.0, 0.0], "atomic_planes": 5, "atoms_in_its_first_plane": {"Si": 8, "Ni": 4}}, "on_switching": {"about": "The downward state is the upward one inverted. Each polarity has its own lowest interfaces, so these include any change in their bonding or registry, which a real electrode may not follow. The effective screening length is ε₀ times the barrier's change over the displacement field's, and is negative where that bonding outweighs the imperfect screening.", "either_electrode": {"electron_barrier_with_the_polarisation_pointing_away_less_towards_it_eV": {"r²SCAN+rVV10": -0.68, "PBEsol": -0.59, "LDA": -0.57, "RPBE": -0.62, "the_methods_agree_in_sign": "yes", "PBEsol_on_a_finer_k-mesh": -0.61}, "r²SCAN+rVV10_effective_screening_length_A": -0.022}}, "polarised_upwards": {"outcome": "It stays polar, with 101% of the bulk's polarisation across its middle.", "between_the_outermost_cation_planes_A": 17.45, "barriers_at_the_bottom_and_top_eV": {"HSE06's edges on r²SCAN+rVV10's line-up": {"for_electrons": [1.94, 2.63], "for_holes": [3.74, 3.06]}, "r²SCAN+rVV10": {"for_electrons": [1.85, 2.53], "for_holes": [3.09, 2.41]}, "PBEsol": {"for_electrons": [1.46, 2.05], "for_holes": [2.77, 2.18]}, "LDA": {"for_electrons": [1.55, 2.12], "for_holes": [2.79, 2.22]}, "RPBE": {"for_electrons": [1.54, 2.16], "for_holes": [2.81, 2.19]}, "PBEsol_on_a_finer_k-mesh": {"for_electrons": [1.44, 2.05], "for_holes": [2.79, 2.18]}}, "upward_field_in_the_film_MV_per_cm": {"r²SCAN+rVV10": 3.9, "PBEsol": 3.4, "LDA": 3.3, "RPBE": 3.6}, "r²SCAN+rVV10_in_the_middle": {"upward_polarisation_of_its_structure_at_no_field_uC_per_cm2": 137.1, "upward_displacement_field_uC_per_cm2": 138.7, "strain_across_the_film_percent": 0.3}, "r²SCAN+rVV10_cation_planes_from_the_bottom": {"height_A": [0.0, 2.49, 4.98, 7.47, 9.96, 12.45, 14.94, 17.45], "cations'_offset_above_their_layer's_anions_A": [0.58, 0.6, 0.6, 0.6, 0.6, 0.6, 0.6, 0.62], "that_offset_in_the_bulk_A": [0.59, 0.59, 0.59, 0.59, 0.59, 0.59, 0.59, 0.59], "states_at_the_Fermi_level_per_eV_and_cation": [0.0055, 0.00059, 5.6e-05, 8.8e-06, 3.7e-05, 0.0003, 0.003, 0.02], "cations'_mean_Bader_charge_e": [2.39, 2.4, 2.4, 2.4, 2.4, 2.4, 2.4, 2.29]}, "r²SCAN+rVV10_interfaces": {"bottom": {"outermost_cations_to_the_electrode's_first_plane_A": 2.49, "that_plane's_buckling_A": 0.64, "outermost_non-metals'_heights_beyond_those_cations_A": {"N": [0.44, 0.46, 0.6, 0.6, 0.61, 0.61, 0.61, 0.61, 0.62, 0.62]}, "contacts_from_the_film_to_the_electrode": [{"pair": "N–Si", "per_nm2": 9.6, "shortest_and_mean_A": [1.83, 1.87]}, {"pair": "N–Ni", "per_nm2": 2.4, "shortest_and_mean_A": [2.01, 2.01]}, {"pair": "Al–Ni", "per_nm2": 3.6, "shortest_and_mean_A": [2.67, 2.83]}, {"pair": "Al–Si", "per_nm2": 7.2, "shortest_and_mean_A": [2.72, 2.74]}], "Bader_charge_of_the_electrode's_nearer_half_e_per_nm2": 6.09, "outermost_non-metals'_mean_Bader_charges_e": {"N": -2.32}, "search": "PET-MAD relaxed 192 structures, and DFT tried 2. In J/m² over the chosen one they had 0.00, 0.04 in r²SCAN+rVV10, roughly, and 0.00, 0.07 on PET-MAD."}, "top": {"outermost_cations_to_the_electrode's_first_plane_A": 2.41, "that_plane's_buckling_A": 0.14, "outermost_non-metals'_heights_beyond_those_cations_A": {"N": [-0.66, -0.65, -0.64, -0.64, -0.64, -0.63, -0.63, -0.59, -0.59, -0.54]}, "contacts_from_the_film_to_the_electrode": [{"pair": "Al–Si", "per_nm2": 9.6, "shortest_and_mean_A": [2.48, 2.56]}, {"pair": "Al–Ni", "per_nm2": 6.0, "shortest_and_mean_A": [2.58, 2.73]}], "Bader_charge_of_the_electrode's_nearer_half_e_per_nm2": -5.75, "outermost_non-metals'_mean_Bader_charges_e": {"N": -2.39}, "search": "PET-MAD relaxed 192 structures, and DFT tried 2. In J/m² over the chosen one they had 0.00, 0.05 in r²SCAN+rVV10, roughly, and 0.00, 0.24 on PET-MAD."}}, "r²SCAN+rVV10_structure": {"formula": "N80Al80Si40Ni20", "cell_A": [[0.0, 5.371, 0.0], [-15.503, 0.0, 0.0], [-4.69, 0.156, 29.866]], "only_these_atoms_are_printed": "those from 0.7 Å inside the outermost cations' planes to 3.7 Å outside", "atoms_x_y_z_A": "Ni -5.23 2.30 -3.01; Ni -13.04 2.31 -2.98; Si -7.29 1.30 -2.41; Si -10.98 1.30 -2.41; Si -15.08 3.26 -2.40; Si -3.18 3.25 -2.40; Ni -9.13 3.01 -2.39; Si -14.56 0.88 -2.38; Si -3.73 0.89 -2.38; Si -6.79 3.66 -2.38; Si -11.45 3.66 -2.38; Ni -1.39 1.48 -2.37; N -10.72 0.94 -0.62; N -7.55 0.94 -0.62; N -13.88 0.82 -0.61; N -4.39 0.82 -0.61; N -2.94 3.58 -0.61; N -15.32 3.58 -0.61; N -12.11 3.66 -0.60; N -6.15 3.66 -0.60; N -9.13 3.59 -0.46; N -1.38 0.90 -0.44; Al -13.72 2.68 -0.11; Al -4.54 2.68 -0.11; Al -9.13 0.01 -0.06; Al -12.26 0.03 -0.01; Al -6.00 0.03 -0.01; Al -1.38 2.67 0.01; Al -2.88 5.34 0.06; Al -15.39 5.34 0.07; Al -10.64 2.71 0.08; Al -7.63 2.71 0.08; N -13.78 2.76 16.79; N -1.36 2.71 16.79; N -12.27 0.07 16.81; N -10.70 2.72 16.81; N -15.30 0.06 16.81; N -7.59 2.66 16.82; N -4.48 2.65 16.82; N -9.18 5.36 16.86; N -2.89 5.35 16.86; N -6.04 5.31 16.91; Al -12.24 3.66 17.38; Al -15.33 3.65 17.38; Al -4.47 0.86 17.44; Al -10.71 0.94 17.45; Al -7.60 0.87 17.45; Al -1.37 0.94 17.45; Al -9.13 3.56 17.46; Al -2.93 3.55 17.46; Al -13.79 1.00 17.48; Al -6.03 3.50 17.54; Si -4.14 3.83 19.81; Si -0.34 1.07 19.82; Si -11.83 1.07 19.83; Ni -2.25 2.45 19.83; Si -8.00 3.79 19.83; Ni -9.90 2.43 19.83; Si -0.26 3.71 19.85; Si -11.90 3.70 19.87; Ni -13.83 2.25 19.88; Si -4.19 1.16 19.89; Si -7.95 1.16 19.89; Ni -6.06 2.58 19.95"}}, "notes_on_the_results": {"doubts": ["In this stack, the bottom electrode's plane 1, counted from the film, rearranged, with atoms 0.5 Å (rms) from its crystal's sites."]}, "run_times": ["r²SCAN+rVV10 relaxation of the film's bulk crystal in VASP (4 atoms): 126 s on 32 vCPUs (AMD EPYC).", "r²SCAN+rVV10, PBEsol, LDA, RPBE, TASK band edges of the film's bulk crystal in VASP (4 atoms): 22 s on 32 vCPUs (AMD EPYC).", "HSE06 band edges of the film's bulk crystal in VASP (4 atoms): 49 s on 32 vCPUs (AMD EPYC).", "r²SCAN+rVV10 Berry phases and PBEsol optical permittivity of the film's bulk crystal in VASP (4 atoms): 206 s on 32 vCPUs (Intel Xeon).", "r²SCAN+rVV10 relaxation of an electrode's bulk crystal in VASP (12 atoms): 1,356 s on 16 vCPUs (AMD EPYC).", "search for an interface's structure with the learned potential PET-MAD, 2 runs (140 atoms): 531 to 741 s each on 32 vCPUs (Intel Xeon).", "first relaxation of a capacitor with the learned potential PET-MAD, 4 runs (180 to 220 atoms): 16 to 29 s each on 8 vCPUs (AMD EPYC, Intel Xeon).", "r²SCAN+rVV10 relaxation of a capacitor in VASP, with steps from PET-MAD, 6 runs (180 to 220 atoms): 1,043 to 5,309 s each on 32 vCPUs (AMD EPYC).", "r²SCAN+rVV10 single point of a capacitor in VASP, with Bader charges by critic2 (220 atoms): 740 s on 32 vCPUs (AMD EPYC).", "PBEsol, LDA, RPBE single points of a capacitor in VASP (220 atoms): 1,226 s on 32 vCPUs (AMD EPYC).", "PBEsol single point of a capacitor in VASP (220 atoms): 1,237 s on 32 vCPUs (AMD EPYC).", "r²SCAN+rVV10 single point of a capacitor with spin in VASP (220 atoms): 1,146 s on 32 vCPUs (AMD EPYC).", "single points of a capacitor in VASP, with no result: 1,327 s on 32 vCPUs (AMD EPYC).", "r²SCAN+rVV10 band edges and Berry phase of a crystal that repeats the film's middle in VASP (4 atoms): 45 s on 32 vCPUs (AMD EPYC)."]}